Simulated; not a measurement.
{"material": "amorphous Sc₀.₇Mg₀.₃O₁.₃₅ on GaN", "family": "amorphous insulators on GaN and silicon carbide", "design": {"channel": "GaN", "host": "Sc", "guest": "Mg", "share": 0.3, "nitrogen": 0}, "what": "one cell of amorphous Sc₀.₇Mg₀.₃O₁.₃₅", "formula": "Mg14Sc34O65", "method": "Quenched from the melt with the learned potential PET-MAD, which also gave the vibrations, and relaxed with its cell in r²SCAN (our DFT code). The gap with vibrations is from one snapshot, so its difference from the gap at rest is noisy. A gap is at Γ. It passes over one filled level for every 20 anions, and up to as many empty ones that are spread over fewer than ten atoms. Our DFT code is version 0.2.0, and VASP is version 6.6.1, in our patched build r10. PET-MAD gives forces in two ways, as the gradient of its energy and by a quicker direct prediction, which needn't agree with it. This cell was quenched with the gradient, and the glasses in the method's own check against measurements with the direct forces. The optical permittivity is from r²SCAN in VASP.", "check_against_measurements": {"summary": "Barriers for holes were compared with 18 photoemission values from three groups, mostly of simple oxides on GaN. A change of insulator within one group's values was 0.63 eV off, against 1.03 eV for predicting no change, but among the metal oxides alone it was hardly better than predicting no change. Barriers for electrons failed the same check (1.6 eV off, no better than no change), and oxynitrides, the interface's own dipole and the other properties are unchecked.", "properties": {"barrier for holes": {"bar": "missed, with an error in a change of 0.63 eV, where 0.5 was allowed and predicting no change gives 1.03", "least_change_taken_as_resolved": "0.65 eV"}}, "failed": {"barrier for electrons": "an error in a change of 1.63 eV, against a bar of 0.50 and 1.60 for predicting no change"}}, "known_limit": "Against 12 measured cases on GaN and SiC, ten of this method's conduction edges were within about 0.8 eV, as often high as low. MgO's was about 3 eV too low, and that of an oxide of Al and Ti 1.5 eV too high. So a change in the barrier for electrons between insulators was no better than predicting none.", "caveats": ["By our own rule, a cell is partly crystallised if its cations' strongest Bragg peak is over half a perfect crystal's. Glassy ones have 0.15 to 0.4 of it, and some lie between.", "The hybrid's gaps of these glasses can miss those of real films by about 2 eV either way. Silica's is 9.9 eV against a measured 8.9 (Afanas'ev and Stesmans, 2000), and MgO's barriers on GaN are 2.3 eV for holes and 0.1 for electrons, against a measured 1.2 and 2.8 (Supardan and colleagues, 2019)."], "quench_ps": 15.3, "partly_crystallised": false, "density_g_cm3": 3.541, "optical_permittivity_zz": 3.874, "gap_ev": {"r2scan": 4.436, "hse06": 5.603, "dielectric_dependent_pbe0": 6.419, "dielectric_dependent_pbe0_with_vibrations": 6.247}, "cations": {"Mg": {"anions_around": 4.714, "median_bond_angstrom": 2.023}, "Sc": {"anions_around": 5.706, "median_bond_angstrom": 2.096}}, "largest_force_left_ev_angstrom": 0.037, "structure_from_learned_potential": {"lattice_angstrom": [[11.094, 0.0, 0.0], [0.0, 11.094, 0.0], [0.0, 0.0, 11.094]], "sites_fractional": [["O", 0.787, 0.062, 0.6965], ["O", 0.9459, 0.6912, 0.9334], ["O", 0.8686, 0.5254, 0.16], ["Sc", 0.4639, 0.0834, 0.5416], ["O", 0.9216, 0.2384, 0.893], ["Sc", 0.7261, 0.8903, 0.6712], ["Sc", 0.2485, 0.77, 0.7941], ["O", 0.6816, 0.6514, 0.3355], ["Sc", 0.5075, 0.254, 0.757], ["Sc", 0.0914, 0.5705, 0.9098], ["Sc", 0.8811, 0.8586, 0.9212], ["O", 0.3509, 0.1872, 0.6461], ["O", 0.2537, 0.1581, 0.9687], ["O", 0.9079, 0.4819, 0.866], ["O", 0.7744, 0.4533, 0.4351], ["Sc", 0.2716, 0.5995, 0.1207], ["Mg", 0.2848, 0.3417, 0.9623], ["Sc", 0.9923, 0.0151, 0.7003], ["O", 0.1609, 0.7418, 0.4847], ["Sc", 0.4186, 0.0945, 0.0182], ["O", 0.4906, 0.6887, 0.8935], ["Mg", 0.7149, 0.9552, 0.4103], ["Mg", 0.7609, 0.7609, 0.2224], ["Sc", 0.2496, 0.8574, 0.0616], ["O", 0.3583, 0.947, 0.6042], ["O", 0.5719, 0.8077, 0.7146], ["O", 0.7329, 0.6092, 0.7293], ["O", 0.5857, 0.228, 0.5685], ["Sc", 0.7299, 0.4234, 0.792], ["O", 0.6572, 0.905, 0.2545], ["O", 0.1308, 0.3892, 0.8742], ["O", 0.7125, 0.9288, 0.8909], ["Mg", 0.9837, 0.3692, 0.9955], ["O", 0.929, 0.7507, 0.3023], ["O", 0.7785, 0.8137, 0.5105], ["O", 0.3129, 0.4527, 0.5646], ["Sc", 0.0188, 0.6065, 0.2355], ["O", 0.011, 0.2422, 0.1149], ["Mg", 0.645, 0.2864, 0.0481], ["O", 0.2152, 0.6956, 0.9622], ["O", 0.6639, 0.2548, 0.8564], ["Mg", 0.4262, 0.3853, 0.2007], ["O", 0.7574, 0.1324, 0.0672], ["O", 0.3333, 0.9933, 0.1701], ["O", 0.0852, 0.4054, 0.6163], ["Sc", 0.5261, 0.8711, 0.8865], ["Sc", 0.1906, 0.9115, 0.5365], ["Mg", 0.9582, 0.7769, 0.4801], ["Mg", 0.4996, 0.6187, 0.3402], ["O", 0.4806, 0.3759, 0.381], ["O", 0.7542, 0.1349, 0.4061], ["O", 0.923, 0.6118, 0.5521], ["Sc", 0.0015, 0.8915, 0.1973], ["O", 0.5536, 0.512, 0.2007], ["Sc", 0.4796, 0.8826, 0.2197], ["Sc", 0.5992, 0.2406, 0.3668], ["O", 0.1017, 0.9603, 0.0606], ["O", 0.545, 0.6181, 0.5334], ["Sc", 0.7842, 0.1178, 0.8826], ["Sc", 0.9949, 0.3048, 0.7404], ["O", 0.6862, 0.6955, 0.0677], ["O", 0.9447, 0.0361, 0.2828], ["Sc", 0.5363, 0.6222, 0.7329], ["Sc", 0.5377, 0.5907, 0.0396], ["Sc", 0.7339, 0.6266, 0.5061], ["Mg", 0.7024, 0.9661, 0.09], ["O", 0.3533, 0.6954, 0.6698], ["O", 0.4672, 0.1109, 0.3619], ["O", 0.9699, 0.2747, 0.3589], ["O", 0.8341, 0.3535, 0.6565], ["O", 0.1581, 0.9191, 0.7203], ["Sc", 0.7757, 0.1974, 0.5794], ["O", 0.8548, 0.8719, 0.1018], ["Mg", 0.2028, 0.5967, 0.5971], ["O", 0.1964, 0.0589, 0.4135], ["Sc", 0.9148, 0.648, 0.7314], ["O", 0.4687, 0.084, 0.836], ["O", 0.9513, 0.0153, 0.8809], ["Sc", 0.0186, 0.1097, 0.4316], ["O", 0.3986, 0.7417, 0.1323], ["O", 0.1031, 0.5029, 0.0969], ["O", 0.5653, 0.4368, 0.7104], ["Sc", 0.8082, 0.5858, 0.001], ["Sc", 0.2478, 0.333, 0.6895], ["O", 0.1119, 0.644, 0.745], ["O", 0.5917, 0.9571, 0.5383], ["Sc", 0.8577, 0.188, 0.2246], ["O", 0.3687, 0.4733, 0.0503], ["Sc", 0.7212, 0.4842, 0.2645], ["O", 0.3712, 0.3485, 0.8147], ["O", 0.0789, 0.4903, 0.3577], ["O", 0.3235, 0.5672, 0.2986], ["O", 0.8938, 0.8287, 0.7321], ["O", 0.1515, 0.7489, 0.2007], ["Sc", 0.9532, 0.4293, 0.4871], ["Mg", 0.4942, 0.4362, 0.5464], ["Sc", 0.3039, 0.128, 0.289], ["Mg", 0.2615, 0.7257, 0.3419], ["O", 0.3296, 0.9058, 0.8982], ["Mg", 0.0875, 0.3458, 0.2392], ["O", 0.4777, 0.2396, 0.1014], ["O", 0.0109, 0.9454, 0.5252], ["Sc", 0.2865, 0.0581, 0.775], ["O", 0.5317, 0.9517, 0.0517], ["O", 0.2591, 0.3025, 0.267], ["O", 0.4222, 0.7943, 0.3784], ["Sc", 0.0711, 0.125, 0.9712], ["Mg", 0.2762, 0.4284, 0.3944], ["O", 0.6695, 0.4669, 0.9729], ["O", 0.1258, 0.1579, 0.7642], ["Sc", 0.4698, 0.8069, 0.5578], ["O", 0.7055, 0.3036, 0.2257], ["O", 0.9646, 0.1713, 0.5939]]}, "structure_after_r2scan": {"lattice_angstrom": [[11.018, 0.124, -0.127], [0.124, 11.096, 0.006], [-0.127, 0.006, 11.161]], "sites_fractional": [["O", 0.7842, 0.0637, 0.6959], ["O", 0.9428, 0.6895, 0.9266], ["O", 0.8395, 0.5737, 0.1665], ["Sc", 0.4673, 0.0968, 0.5371], ["O", 0.922, 0.2373, 0.8869], ["Sc", 0.7237, 0.8933, 0.6788], ["Sc", 0.2704, 0.7571, 0.8059], ["O", 0.6731, 0.6566, 0.3383], ["Sc", 0.5061, 0.2591, 0.7635], ["Sc", 0.0887, 0.5701, 0.9109], ["Sc", 0.8901, 0.8608, 0.923], ["O", 0.3499, 0.1943, 0.6463], ["O", 0.253, 0.1758, 0.0171], ["O", 0.8981, 0.4857, 0.8733], ["O", 0.7804, 0.4618, 0.4348], ["Sc", 0.2631, 0.6011, 0.125], ["Mg", 0.2768, 0.3432, 0.9608], ["Sc", 0.998, 0.002, 0.7024], ["O", 0.1599, 0.7386, 0.4797], ["Sc", 0.4217, 0.0964, 0.0272], ["O", 0.449, 0.6727, 0.876], ["Mg", 0.7155, 0.9532, 0.4132], ["Mg", 0.7661, 0.7527, 0.2295], ["Sc", 0.2492, 0.8595, 0.0604], ["O", 0.3628, 0.9595, 0.6023], ["O", 0.5724, 0.805, 0.7244], ["O", 0.7341, 0.6076, 0.7237], ["O", 0.5824, 0.2303, 0.59], ["Sc", 0.7348, 0.4213, 0.7895], ["O", 0.6613, 0.9023, 0.2557], ["O", 0.1235, 0.3877, 0.8727], ["O", 0.7183, 0.9289, 0.89], ["Mg", 0.9815, 0.3678, 0.9865], ["O", 0.9306, 0.7572, 0.3131], ["O", 0.7782, 0.8131, 0.5179], ["O", 0.3217, 0.4569, 0.5585], ["Sc", 0.0096, 0.6122, 0.2365], ["O", 0.0102, 0.2462, 0.1119], ["Mg", 0.655, 0.2886, 0.0427], ["O", 0.2081, 0.696, 0.9695], ["O", 0.6658, 0.2567, 0.8618], ["Mg", 0.421, 0.3945, 0.2112], ["O", 0.7648, 0.1253, 0.0662], ["O", 0.3365, 0.988, 0.1706], ["O", 0.0888, 0.3878, 0.61], ["Sc", 0.5461, 0.8361, 0.9102], ["Sc", 0.1959, 0.9046, 0.5369], ["Mg", 0.9611, 0.7752, 0.4866], ["Mg", 0.4961, 0.6229, 0.3437], ["O", 0.5283, 0.3743, 0.3669], ["O", 0.7408, 0.136, 0.3999], ["O", 0.9289, 0.6099, 0.5563], ["Sc", 0.0007, 0.8893, 0.2019], ["O", 0.5462, 0.5264, 0.1916], ["Sc", 0.4811, 0.8779, 0.2198], ["Sc", 0.597, 0.222, 0.307], ["O", 0.097, 0.9616, 0.0666], ["O", 0.5467, 0.6178, 0.5319], ["Sc", 0.7864, 0.115, 0.8802], ["Sc", 0.0011, 0.2876, 0.7335], ["O", 0.6499, 0.7133, 0.0152], ["O", 0.9421, 0.0339, 0.2851], ["Sc", 0.5304, 0.6178, 0.719], ["Sc", 0.5191, 0.5764, 0.023], ["Sc", 0.7355, 0.6295, 0.5078], ["Mg", 0.7078, 0.9625, 0.093], ["O", 0.3548, 0.7076, 0.6538], ["O", 0.4571, 0.1123, 0.3593], ["O", 0.9759, 0.2717, 0.3584], ["O", 0.836, 0.3485, 0.6544], ["O", 0.1675, 0.9076, 0.7171], ["Sc", 0.7669, 0.1969, 0.5746], ["O", 0.8544, 0.8526, 0.1019], ["Mg", 0.2144, 0.6099, 0.5967], ["O", 0.1952, 0.0525, 0.4081], ["Sc", 0.9147, 0.6477, 0.7319], ["O", 0.453, 0.1063, 0.8517], ["O", 0.9565, 0.0149, 0.8805], ["Sc", 0.02, 0.1058, 0.434], ["O", 0.393, 0.7406, 0.1321], ["O", 0.0903, 0.5038, 0.1001], ["O", 0.5667, 0.4376, 0.7094], ["Sc", 0.7936, 0.5993, 0.9934], ["Sc", 0.2557, 0.3449, 0.6855], ["O", 0.1239, 0.6348, 0.7477], ["O", 0.5935, 0.9615, 0.5419], ["Sc", 0.8697, 0.1894, 0.2161], ["O", 0.3575, 0.4683, 0.0555], ["Sc", 0.7085, 0.485, 0.2694], ["O", 0.3703, 0.3612, 0.8204], ["O", 0.0727, 0.4912, 0.3558], ["O", 0.3226, 0.5645, 0.3024], ["O", 0.8983, 0.8302, 0.7336], ["O", 0.146, 0.7463, 0.2022], ["Sc", 0.9537, 0.4283, 0.4867], ["Mg", 0.512, 0.4184, 0.5375], ["Sc", 0.2941, 0.127, 0.2823], ["Mg", 0.261, 0.7277, 0.3414], ["O", 0.3321, 0.9056, 0.9028], ["Mg", 0.0877, 0.3482, 0.2353], ["O", 0.5024, 0.2322, 0.1314], ["O", 0.0153, 0.9411, 0.5259], ["Sc", 0.2966, 0.0478, 0.7631], ["O", 0.5355, 0.9496, 0.054], ["O", 0.261, 0.3085, 0.2791], ["O", 0.4199, 0.7976, 0.3798], ["Sc", 0.0784, 0.1251, 0.9724], ["Mg", 0.2486, 0.4397, 0.3988], ["O", 0.6652, 0.4695, 0.971], ["O", 0.1349, 0.1438, 0.7824], ["Sc", 0.4753, 0.8168, 0.5583], ["O", 0.7293, 0.3135, 0.2074], ["O", 0.9667, 0.1601, 0.5983]]}, "run_times": ["r²SCAN and HSE06 on the channel's crystal in our DFT code (4 atoms): 11 s on 16 vCPUs (Intel Xeon).", "melt and quench of the insulator on the channel with PET-MAD, 10 runs (297 atoms): 873 to 1,787 s each on 16 vCPUs (AMD EPYC, Intel Xeon).", "r²SCAN relaxation of the stack in our DFT code, 10 runs (387 atoms): 473 to 707 s each on 16 vCPUs (Intel Xeon).", "melt, quench and vibrations of the glass with PET-MAD, on its energy's gradient, 6 runs (113 atoms): 3,272 to 5,153 s each on 4 vCPUs (AMD EPYC, Intel Xeon).", "r²SCAN relaxation of the glass in our DFT code, 6 runs (113 atoms): 91 to 219 s each on 16 vCPUs (AMD EPYC).", "levels of the glass in our DFT code, once with HSE06 and twice with dielectric-dependent PBE0, 6 runs (113 atoms): 243 to 772 s each on 16 vCPUs (AMD EPYC, Intel Xeon)."]}